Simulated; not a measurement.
{"formula": "YMn6Ga6", "space_group": "Imm2", "property": "relaxed structure and formation energy", "method": {"name": "r²SCAN", "program": "dft", "known_error": "On magnetic metals in our tests, it missed measured formation enthalpies by 0.08 eV per atom and volumes by 2% on average. Its competing phases and elements may have used any of our builds. Put on one zero, their energies agreed within 0.13 meV per atom in nine of ten, but about one magnetic run in fifty ended in another state."}, "notes": ["A learned potential took the relaxation's first steps, and DFT finished it. No distortion of lower symmetry was looked for, except any that an order of spins or orbitals brings, so the crystal may be unstable against one.", "The hull is built from a list of measured and predicted phases of these elements, in the same method. Most of those were relaxed by a learned potential and then loosely by DFT, which in a few left the potential's cell as it was.", "In our tests the cohesive energies of 22 transition metals missed by 0.4 eV per atom on average, and a compound carries its elements' errors in proportion.", "The states at the Fermi level are averaged over about 0.1 eV.", "A label such as Mn1 counts that element's sites, in the structure's order.", "The formation energy is relative to hcp Y (ferromagnetic in r²SCAN, unlike the real metal; the moments lower that metal by about 40 meV per Y atom), antiferromagnetic δ-Mn (lower in r²SCAN than its usual form) and α-Ga.", "r²SCAN can give a metal moments that are too large, or that the real one lacks, and can choose the wrong order.", "r²SCAN's large moments on Mn made several metals' volumes over 5% too large in our tests."], "values": {"formation_energy_eV_per_atom": -0.308, "energy_above_hull_meV_per_atom": 33, "cohesive_energy_eV_per_atom": 3.43, "band_gap_eV": 0.0, "states_at_fermi_level_per_eV_per_atom": 0.49, "unenhanced_sommerfeld_coefficient_mJ_per_K2_per_mol_of_atoms": 1.16, "density_g_per_cm3": 6.79, "volume_Å3_per_atom": 15.75, "magnetic_order": "antiferromagnetic", "kind_of_order_is_decided_in_this_method": true, "net_moment_μB_per_formula_unit": 0.0, "dimensions_of_bonding": 3, "is_polar": true, "nearest_neighbours_Å": {"Mn–Mn": 2.54, "Mn–Ga": 2.61, "Ga–Ga": 2.65, "Y–Ga": 2.96}, "neighbours": {"Y": "8 Ga at 2.96 to 3.15 Å and 12 Mn at 3.35 to 3.42 Å", "Mn1": "4 Mn (2 at 2.54 and 2 at 2.70 Å), 6 Ga (4 at 2.61, 1 at 2.69 and 1 at 2.86 Å) and 2 Y at 3.35 and 3.37 Å [distorted icosahedron]", "Mn2": "4 Mn (1 at 2.54, 2 at 2.64 and 1 at 2.70 Å), 6 Ga at 2.61 to 2.79 Å and 2 Y at 3.36 and 3.42 Å [distorted icosahedron]", "Ga1": "5 Ga (1 at 2.65, 2 at 3.01 and 2 at 3.25 Å), 6 Mn at 2.69 to 2.86 Å and 1 Y at 2.96 Å", "Ga2": "6 Mn at 2.61 Å, 5 Ga at 2.92 to 3.25 Å and 2 Y at 3.04 and 3.10 Å", "Ga3": "6 Mn (2 at 2.61, 2 at 2.65 and 2 at 2.69 Å), 5 Ga at 2.77 to 3.22 Å and 1 Y at 3.15 Å"}, "lowest_mixture_of_other_formulas": [{"formula": "MnGa", "space_group": "P4/mmm", "share_of_atoms": 0.462, "formation_energy_eV_per_atom": -0.236, "structure_is_from": "the Materials Project"}, {"formula": "Mn3Ga", "space_group": "I4/mmm", "share_of_atoms": 0.308, "formation_energy_eV_per_atom": -0.172, "structure_is_from": "the Materials Project"}, {"formula": "YGa2", "space_group": "P6/mmm", "share_of_atoms": 0.231, "formation_energy_eV_per_atom": -0.773, "structure_is_from": "the Materials Project"}], "energy_above_that_mixture_meV_per_atom": 33}, "structure": {"cell": {"a": 8.569, "b": 9.067, "c": 5.27}, "sites": [["Y", "2a", 0, 0, 0], ["Mn", "4c", 0.2437, 0, 0.4972], ["Mn", "8e", 0.2451, 0.2544, 0.7646], ["Ga", "4c", 0.3454, 0, 0.9799], ["Ga", "4d", 0, 0.1733, 0.5062], ["Ga", "4d", 0, 0.3471, 0.0395]], "relaxed_in": "r²SCAN", "before_relaxation": {"source": "a calculated one from the Alexandria database", "space_group": "Immm", "cell": {"a": 5.188, "b": 8.603, "c": 8.621}, "sites": [["Y", "2a", 0, 0, 0], ["Mn", "4j", 0.5, 0, 0.2433], ["Mn", "8k", 0.25, 0.25, 0.25], ["Ga", "4g", 0, 0.3428, 0], ["Ga", "4h", 0, 0.3084, 0.5], ["Ga", "4i", 0, 0, 0.3343]]}}, "notes_on_the_results": {"notes": ["The crystal's relaxation began in space group Immm with 13 atoms in the primitive cell, and didn't keep that symmetry.", "No other structure of this formula was found to lie lower."]}, "run_times": {"relaxation_and_ground_state": ["The learned potential PET-OMat, first guess at the structure, which DFT may not use (13 atoms): 10 s on 4 vCPUs (AMD EPYC).", "r²SCAN single point (13 atoms, 45 k-points, spin-polarised): 19 s on 4 vCPUs (Intel Xeon).", "r²SCAN single point, 20 runs (spin-polarised): from 6 s (13 atoms, 256 k-points, light settings) to 2.0 min (26 atoms, 128 k-points, light settings) on 16 vCPUs, summing to 11 min.", "r²SCAN relaxation, 6 runs (spin-polarised): from 29 s (13 atoms, 180 k-points, 6 steps) to 6.3 min (26 atoms, 224 k-points, 4 steps) on 16 vCPUs, summing to 14 min.", "r²SCAN single point with band energies (26 atoms, 224 k-points, bands at 135 k-points, spin-polarised): 97 s on 16 vCPUs (AMD EPYC).", "Together these used 7.0 vCPU-hours."]}}